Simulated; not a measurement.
{"formula": "Rb2TiTeSe2", "space_group": "C2/m", "property": "relaxed structure and formation energy", "method": {"name": "r²SCAN+rVV10", "program": "dft"}, "notes": ["The values with spin–orbit coupling rest on a further run, with no atom moved. All the others leave it out.", "The hull is built from a list of measured and predicted phases of these elements, in the same method. Most of those were relaxed by a learned potential and then loosely by DFT, which in a few left the potential's cell as it was.", "In our tests the cohesive energies of 22 transition metals missed by 0.4 eV per atom on average, and a compound carries its elements' errors in proportion.", "A label such as Rb1 counts that element's sites, in the structure's order.", "Without spin–orbit coupling, a narrow gap in r²SCAN+rVV10 of a compound of Sb, Te, Hg or Tl can be too wide as well as too narrow."], "structure": {"cell": {"a": 14.178, "b": 7.263, "c": 10.28, "beta": 124.23}, "sites": [["Rb", "4i", 0.0775, 0, 0.3614], ["Rb", "4i", 0.2953, 0, 0.1649], ["Ti", "4i", 0.3831, 0, 0.8234], ["Te", "4i", 0.3866, 0, 0.5776], ["Se", "4g", 0, 0.2477, 0], ["Se", "4i", 0.2003, 0, 0.7699]], "relaxed_in": "r²SCAN+rVV10", "before_relaxation": {"source": "a calculated one from the Open Quantum Materials Database", "space_group": "P-1", "cell": {"a": 7.381, "b": 7.985, "c": 9.318, "alpha": 73.98, "beta": 69.54, "gamma": 65.92}, "sites": [["Rb", "2i", 0.0866, 0.2092, 0.1349], ["Rb", "2i", 0.3239, 0.5586, 0.3267], ["Ti", "2i", 0.3735, 0.0592, 0.6723], ["Te", "2i", 0.3782, 0.8151, 0.9185], ["Se", "2i", 0.1779, 0.3633, 0.7237], ["Se", "2i", 0.2739, 0.9663, 0.4873]]}}, "values": {"formation_energy_eV_per_atom": -1.327, "energy_above_hull_meV_per_atom": 45, "cohesive_energy_eV_per_atom": 3.74, "band_gap_eV": 1.08, "gap_is_direct": false, "least_direct_gap_eV": 1.12, "density_g_per_cm3": 3.83, "volume_Å3_per_atom": 36.47, "magnetic_order": "none", "formation_energy_with_spin_orbit_eV_per_atom": -1.325, "band_gap_with_spin_orbit_eV": 1.02, "least_direct_gap_with_spin_orbit_eV": 1.06, "dimensions_of_bonding": 3, "is_polar": false, "nearest_neighbours_Å": {"Ti–Se": 2.33, "Ti–Te": 2.56, "Rb–Se": 3.37}, "neighbours": {"Rb1": "4 Se (1 at 3.37, 1 at 3.53 and 2 at 3.69 Å) and 3 Te (1 at 3.63 and 2 at 3.67 Å) [distorted RbSe₄Te₃ pentagonal bipyramid]", "Rb2": "5 Se (1 at 3.49, 2 at 3.69 and 2 at 3.96 Å) and 2 Te at 3.67 and 3.73 Å [2 more Se at 4.49 Å]", "Ti": "3 Se (1 at 2.33 and 2 at 2.45 Å), 1 Te at 2.56 Å and 1 Ti at 3.26 Å [TiSe₃Te tetrahedron, angles 97 to 114°]", "Te": "1 Ti at 2.56 Å and 5 Rb (1 at 3.63, 3 at 3.67 and 1 at 3.73 Å)", "Se1": "2 Ti at 2.45 Å (83° apart) and 4 Rb (2 at 3.69 and 2 at 3.96 Å)", "Se2": "1 Ti at 2.33 Å and 5 Rb at 3.37 to 3.69 Å"}, "lowest_mixture_of_other_formulas": [{"formula": "Rb2TiSe3", "space_group": "C2/c", "share_of_atoms": 0.6, "formation_energy_eV_per_atom": -1.464, "structure_is_from": "Alexandria"}, {"formula": "Rb4TiTe4", "space_group": "P2_1/c", "share_of_atoms": 0.3, "formation_energy_eV_per_atom": -1.189, "structure_is_by_analogy": true}, {"formula": "TiTeSe", "space_group": "P3m1", "share_of_atoms": 0.1, "formation_energy_eV_per_atom": -1.076, "structure_is_from": "the Materials Project"}], "energy_above_that_mixture_meV_per_atom": 16}, "notes_on_the_results": {"notes": ["DFT reaches this structure both by itself and after a learned potential has taken the relaxation's first steps. No distortion of lower symmetry was looked for, except any that an order of spins or orbitals brings, so the crystal may be unstable against one.", "The crystal's relaxation began in space group P-1 with 12 atoms in the primitive cell, and ended within 0.03 Å of the higher symmetry of space group C2/m.", "Through its 1 Te and 3 Se, Ti shares an edge with 1 Ti. That count leaves out Rb.", "The formation energy is relative to bcc Rb, ω-Ti (lower in r²SCAN+rVV10 than its usual form), trigonal Te and trigonal Se.", "The crystal lies 45 meV per atom above another structure of this formula, one built by analogy with a form of Rb₂TiTeS₂, in space group Cmcm. That structure has a formation energy of −1.372 eV per atom and 33.0 Å³ per atom, and is listed with 12 atoms in its primitive cell. On its own mesh of k-points, that structure's gap is 1.0 eV in r²SCAN+rVV10.", "No lower state came from starting with parallel or opposed spins.", "The band gap is indirect, from the zone-boundary point k = (1, 0, 0) to Γ. The least direct gap lies at the zone-boundary point k = (1, 0, 0). Here k is in the reciprocal axes of the conventional cell."], "on_the_method": {"known_error": "On compounds with a large volume per atom in our tests, it missed measured formation enthalpies by 0.06 eV per atom and volumes by 1.7% on average. Its competing phases and elements may have used any of our builds. Put on one zero, their energies agreed within 0.13 meV per atom in nine of ten, but about one magnetic run in fifty ended in another state."}}, "run_times": {"relaxation_and_ground_state": ["The learned potential PET-MAD, first guess at the structure, which DFT may not use (12 atoms): 14 s on 4 vCPUs (Intel Xeon).", "r²SCAN+rVV10 single point, 2 runs (12 atoms, 3×3×3 k-mesh, spin-polarised): 12 to 16 s each on 16 vCPUs (Intel Xeon).", "r²SCAN+rVV10 single point, 3 runs (12 atoms, 18 k-points): from 13 s (light settings) to 35 s (spin-polarised, light settings) on 4 vCPUs (Intel Xeon), summing to 64 s.", "r²SCAN+rVV10 relaxation, 4 runs (12 atoms): from 19 s (36 k-points, 4 steps) to 32 s (3×3×3 k-mesh, 10 steps) on 16 vCPUs (Intel Xeon), summing to 1.8 min.", "r²SCAN+rVV10 single point with band energies, 3 runs (12 atoms, 36 k-points): from 12 s (bands at 30 k-points) to 17 s (bands at 120 k-points) on 16 vCPUs (Intel Xeon), summing to 45 s.", "r²SCAN+rVV10+SOC single point with band energies (12 atoms, 18 k-points, bands at 13 k-points): 18 s on 16 vCPUs (Intel Xeon).", "Together these used 57 vCPU-minutes."]}}